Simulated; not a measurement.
{"formula": "AlVO4", "space_group": "C222_1", "property": "spin–orbit splittings at the band edges", "method": {"name": "r²SCAN with spin–orbit coupling", "program": "dft", "known_error": "In our tests on 11 semiconductors with no atom heavier than tellurium, r²SCAN's split-off energies were typically 5% under the measured ones (in Carrier and Wei, arXiv:cond-mat/0403409), while its gaps are usually too narrow, and its spin splittings have had only one test against measurement (Sakano et al., arXiv:1205.3005)."}, "notes": ["The bands, and so the gap, were made self-consistent with spin–orbit coupling, with no atom moved.", "Coordinates of k are in the reciprocal axes of the conventional cell.", "The remaining notes are on the crystal's structure and ground state.", "In our tests on thirteen oxides of pentavalent V, the gap in r²SCAN was from 13% narrower than the measured one to 30% wider, and more often wider."], "caution": "The crystal's structure or ground state is in some doubt; see the notes after the results.", "structure": {"cell": {"a": 7.933, "b": 7.932, "c": 7.922}, "sites": [["Al", "4a", 0.2389, 0, 0], ["V", "4b", 0, 0.2611, 0.25], ["O", "8c", 0.1115, 0.1377, 0.1153], ["O", "8c", 0.1344, 0.3848, 0.3618]], "relaxed_in": "r²SCAN", "starting_structure": "a calculated one from the Alexandria database"}, "values": {"r²SCAN_gap_without_the_coupling_eV": 3.77, "r²SCAN_gap_with_the_coupling_eV": 3.76, "valence_top_at": "Γ", "conduction_bottom_at": "zone-boundary point k = (1, 0, 0)", "valence_spin_splitting_meV": 0, "valence_spin_splitting_coefficient_α_eV_Å": "under 0.05", "conduction_spin_splitting_meV": 0, "conduction_spin_splitting_coefficient_α_eV_Å": "under 0.05"}, "ground_state": {"method": "r²SCAN", "program": "dft", "energy_above_hull_meV_per_atom": 40, "magnetic_order": "none"}, "notes_on_the_results": {"notes": ["Without the coupling, the valence edge at Γ has three levels within 14 meV. With it, the second pair of levels there lies 7.9 meV lower than the first, and the third 25 meV lower. The closest fit to one threefold level has a split-off energy of 18 meV. That doesn't count as a value, since unrelated levels can fit so small an energy by chance.", "Without the coupling, the conduction edge isn't a threefold level that lies clear of the other bands, so it gets no split-off energy.", "Spins at the valence edge: the band's two branches lie within 1 meV of each other. Near Γ they have no splitting that is linear in k, or one with a coefficient under 0.05 eV Å.", "Spins at the conduction edge: the band's two branches lie within 1 meV of each other. Near the zone-boundary point k = (1, 0, 0) they have no splitting that is linear in k, or one with a coefficient under 0.05 eV Å.", "The remaining notes are on the crystal's structure and ground state.", "The crystal lies 40 meV per atom above another structure of this formula, one from the Materials Project in space group P-1."]}, "run_times": {"this_property": ["r²SCAN+SOC single point with band energies (12 atoms, 32 k-points, with a search for the band edges over many further k-points): 20 s on 16 vCPUs (AMD EPYC)."]}}